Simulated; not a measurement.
{"formula": "Ca2CuZn2P3", "space_group": "P6_3/mmc", "property": "point defect", "of": {"defect": "La on Ca's site"}, "method": {"name": "HSE06 supercell at one k-point, with the atoms held where r²SCAN left them after a search in PBEsol, and corrected for its size", "program": "VASP 6.6.1, with our DFT code for the band gap and the permittivities, our DFT code for the step to the valence-band top, and pydefect 0.10.1 for the correction", "known_error": "Twenty donors' levels were 0.13 eV from measured ones on average, but the eight deeper than 0.1 eV were 0.3 off and the worst 1.2. Any check of this hybrid's levels against measurement, here or in the notes, used r²SCAN's step from the supercell's highest filled level to the valence-band top. None was repeated with the hybrid's own step, which is used here. That step is calculated in our DFT code, and is taken to be the same in VASP."}, "notes": ["Charges from +1 to −3 were calculated, in a supercell of 112 atoms whose images lie 10.6 Å apart. There, at one mean-value k-point, away from Γ, VASP relaxed 18 defect structures with PBEsol, and then, with r²SCAN, the best at each charge that the defect held. A relaxation stops, often at its first step in the second functional, once it is predicted to gain under 4 meV more in the first or 8 meV in the second, and that gain is counted. One that runs out of steps may have up to 50 meV left. The size correction (after Kumagai and Oba) uses a static permittivity of 16 to 20 by axis.", "Only the nearest neighbours are listed, so longer bonds may be left out."], "caution": "Some of these results are doubtful; see the notes after them.", "structure": {"cell": {"a": 4.015, "c": 21.465}, "sites": [["Ca", "4e", 0, 0, 0.1586], ["Cu", "2c", "1/3", "2/3", 0.25], ["Zn", "4f", "1/3", "2/3", 0.5424], ["P", "2d", "1/3", "2/3", 0.75], ["P", "4f", "1/3", "2/3", 0.0749]], "relaxed_in": "r²SCAN", "starting_structure": "a measured one from the Crystallography Open Database"}, "values": {"host_band_gap_eV": 0.88, "stable_charges": [1, 0], "further_charges_may_be_stable": true, "transition_levels": [{"charges": "+1/0", "above_valence_band_eV": null, "below_conduction_band_eV": null}]}, "ground_state": {"method": "r²SCAN", "program": "our DFT code", "energy_above_hull_meV_per_atom": 0, "magnetic_order": "none"}, "notes_on_the_results": {"notes": ["VASP then ran HSE06 on three of the defect's structures and on the perfect cell, with the atoms held. Those are the states that were stable in r²SCAN or might become so, with any other spin that lay lowest in PBEsol but that neither of the two could hold, and the hybrid hasn't tested any other charge. The valence-band top is the perfect cell's highest level, moved by HSE06's own step from its k-point to the true top, and the gap of 0.9 eV is HSE06's by our DFT code. The step from the perfect cell's highest filled level to the valence-band top is 0.50 eV, by two HSE06 runs in our DFT code on r²SCAN's structures: the perfect supercell at its one k-point, and the crystal's own cell on a k-mesh. Having only one k-point shifts that level, usually downwards through the exact exchange, and counting the step from it cancels that error.", "A carrier that is widely spread in r²SCAN isn't shown to be localised in the hybrid. In so small a cell its exchange with itself and the size correction then make its level too deep, so that isn't settled.", "As the Fermi level rises through the gap, the defect's charge goes from +1 to 0. (+1/0) isn't settled, and came out 0.68 eV above the valence-band top and 0.21 eV below the conduction-band bottom. No negative state was found to be stable in the gap (though the crossing (0/−1) lies only 0.03 eV inside the conduction band).", "Counting from the valence-band top, the study from r²SCAN's energies, in the same gap, has (+1/0) at 0.77 eV.", "At a charge of +1, it has 6 P at 2.94 to 3.05 Å, 3 Cu at 3.07 Å and 3 Zn at 3.41 to 3.44 Å, where Ca had 6 P at 2.93 to 3.04 Å, 3 Cu at 3.04 Å and 3 Zn at 3.40 Å. At a charge of 0, with one unpaired electron, it has 6 P at 2.97 to 3.06 Å, 3 Cu at 3.04 to 3.09 Å and 3 Zn at 3.43 Å, where Ca had 6 P at 2.93 to 3.04 Å, 3 Cu at 3.04 Å and 3 Zn at 3.40 Å.", "Where La has a partly filled d or f shell, its levels are less sure, since its structures and spins come from semilocal functionals, and a hybrid too can misplace such a shell. At a charge of −1 the extra electrons spread widely from each of the search's usual starting structures that settled in PBEsol, whose conduction band lies too low. So four distorted starting structures were relaxed again at a k-point where that band lies 0.15 eV higher. None gave a settled structure with those electrons localised in the gap. A DX centre isn't ruled out.", "The remaining notes are on the crystal's structure and ground state.", "In r²SCAN, a gap as narrow as this crystal's is often half the real one, or less."]}, "run_times": {"this_property": ["Our DFT code, r²SCAN single point (16 atoms, 72 k-points): 12 s on 4 vCPUs (AMD EPYC).", "Our DFT code, HSE06 single point with band energies (16 atoms, 98 k-points, bands at 1 k-point): 2.2 min on 16 vCPUs (AMD EPYC).", "Our DFT code, r²SCAN single point with band energies (16 atoms, 98 k-points, bands at 4 k-points): 12 s on 4 vCPUs (AMD EPYC).", "Our DFT code, r²SCAN DFPT Γ-point phonons, permittivity and Born charges with their ground state (16 atoms, 162 k-points, further k-points of its own for the field's response): 1.8 min on 16 vCPUs (AMD EPYC).", "pydefect, finite-size charge corrections, 22 runs: 2 to 4 s each on 4 vCPUs, summing to 61 s.", "Our DFT code, HSE06 single point of the perfect supercell for the step to the valence-band top (112 atoms, 1 k-point): 2.0 min on 16 vCPUs (Intel Xeon).", "Our DFT code, HSE06 single point with band edges for the step to the valence-band top (16 atoms, 98 k-points): 67 s on 16 vCPUs (Intel Xeon).", "Its runs, timed or not, include those on the perfect crystal, and the semilocal search for the defect's structures."]}}